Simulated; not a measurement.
{"formula": "ScMn2BC", "space_group": "Cmcm", "property": "magnetocrystalline anisotropy and orbital moments", "method": {"name": "r²SCAN with spin–orbit coupling, in the projected form, by second variation, summed by tetrahedra, without the spins' canting", "program": "dft", "known_error": "On 20 ferromagnetic metals in our tests, given their measured structures and orders, it had the measured easy direction for 16 and the anisotropy constant within a factor of two for 10, but another order can reverse its sign. r²SCAN has no unique form for spins that can tilt. On 60 random magnets with small cells, in the DFT code but with smearing, older PAW data and coarser k-meshes, the spin–orbit part in its multicollinear form, which we trust less, differed from the projected form's by a median of 21%, and had the other sign for 6."}, "notes": ["In the calculated order, spins are opposed in all of the Mn–Mn pairs at 2.36 Å and in none at 2.46 Å. The real crystal's pattern can be another.", "The anisotropy is for 0 K, and includes the dipolar energy. We haven't tested the orbital moments against measurements.", "The remaining notes are on the crystal's structure and ground state.", "r²SCAN can give a metal moments that are too large, or that the real one lacks, and can choose the wrong order."], "caution": "The crystal's structure or ground state is in some doubt; see the notes after the results.", "values": {"anisotropy_constant_MJ_per_m3": 0.41, "anisotropy_energy_meV_per_magnetic_atom": 0.069, "easy_axis": "a", "hard_axis": "c", "direction_is_clear_of_the_k_point_error": true, "orbital_moments_μB": {"spins along a": {"Sc": -0.001, "Mn": 0.003}, "spins along b": {"Sc": -0.002, "Mn": 0.01}}}, "structure": {"cell": {"a": 3.287, "b": 10.073, "c": 6.575}, "sites": [["Sc", "4c", 0, 0.4586, 0.25], ["Mn", "8f", 0, 0.1764, 0.0627], ["B", "4c", 0, 0.7373, 0.25], ["C", "4a", 0, 0, 0]], "relaxed_in": "r²SCAN", "starting_structure": "a calculated one from the Alexandria database"}, "ground_state": {"method": "r²SCAN", "program": "dft", "energy_above_hull_meV_per_atom": 43, "magnetic_order": "antiferromagnetic", "kind_of_order_is_decided_in_this_method": false}, "notes_on_the_results": {"notes": ["Spin–orbit coupling is added to the collinear state by second variation. In r²SCAN the spin moments within atomic spheres are Sc ±0.03, Mn ±1.57, B ±0.10 μB.", "The easiest direction is a. Spins along b cost 0.069 meV per magnetic atom more, and along c, the hardest, 0.076. The barrier between the first two is K = 0.41 MJ/m³, to within about 0.07 from the k-points and how they are summed.", "In meV per magnetic atom, the energy along b less that along a is made of +0.061 from spin–orbit coupling in second variation with smearing, −0.001 from removing the smearing and +0.009 from the dipolar fields between the atoms (without a sample's shape). Half the change in each element's spin–orbit energy is Sc −0.003, Mn +0.064, B +0.000, C −0.001. That splits what two elements cause together equally between them, and would add up to the first part if second order were exact.", "Orbital moments are means over a site's atoms, projected on orthogonalised (Löwdin) atomic orbitals, in second variation, and positive where parallel to the atom's spin.", "The dipolar part is summed over the spin density of the run without spin–orbit coupling. It leaves out each atom's field on itself, taking an atom to be all the points that lie nearest to it. With touching spheres as the atoms, it would be +0.012 meV per magnetic atom, in place of +0.009.", "In its projected form, r²SCAN sees the spin density only along the direction that is being tested, so a tilt of the spins away from that direction has no exchange field. Symmetry lets the spins cant when they lie along some of these directions. The projected form leaves out the energy of that canting, which can exceed the whole anisotropy, and reverse its sign.", "The finest k-mesh has 10,368 points. The directions' energies are summed on it by tetrahedra, which have no smearing but converge more slowly with the k-mesh. The density, the spin and orbital moments and the elements' shares have a Gaussian smearing of 0.1 eV. The PAW data and the cutoff, of 528 eV, are the defaults of the DFT code.", "The remaining notes are on the crystal's structure and ground state.", "The magnetic order is undecided, since the lowest states are too close to rank with confidence."]}, "run_times": {"this_property": ["r²SCAN single point (10 atoms, 384 k-points, spin-polarised): 1.8 min on 4 vCPUs (Intel Xeon).", "NumPy and SciPy, dipolar sum over the spin density: 12 s on 4 vCPUs (Intel Xeon).", "r²SCAN single point with force-theorem magnetic anisotropy, continued from the converged state, 2 runs (10 atoms, 384 k-points, spin-polarised): 18 min (3,072-point k-mesh for the non-self-consistent bands) and 35 min (10,368-point k-mesh for the non-self-consistent bands) on 4 vCPUs (Intel Xeon).", "Together these used 3.6 vCPU-hours."]}}